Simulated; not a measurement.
{"formula": "RhIrAl2", "space_group": "P4/mmm", "property": "optical response and colour of a metal", "method": {"name": "r²SCAN", "program": "dft", "known_error": "In our tests on 21 metals, its reflectance near 633 nm missed the measured one by 4 percentage points in the median, but by 19 to 28 in copper, TiN and AuAl₂, and in an earlier test by 38 in VN."}, "notes": ["The spectrum is that of independent particles, without local fields or spin–orbit coupling. The free electrons' damping isn't calculated, but taken as 0.1 eV. The transitions between bands are smeared by 0.1 eV, and their lifetimes, which would smooth peaks and dips, are left out.", "A reflectance is a flat surface's at normal incidence, and the colour is that of its mirror reflection in daylight. They and ε are means over polarisations. The film is free-standing and has that mean ε, and the sunlight is AM1.5G. The sphere is far smaller than the wavelength, and a value for a range is a mean over photon energy.", "The lowest plasmon is taken as the first energy at which ε₁ rises through zero with an ε₂ under 2, or under 5 if that zero is sharp. The strongest peak of energy loss can lie far higher. Over 8 eV ε₁ often grazes zero, so the plasmon can be many eV wide, and another zero could have counted. Its energy hasn't been tested against measurement."], "structure": {"cell": {"a": 2.983, "c": 5.978}, "sites": [["Rh", "1a", 0, 0, 0], ["Ir", "1b", 0, 0, 0.5], ["Al", "2h", 0.5, 0.5, 0.2473]], "relaxed_in": "r²SCAN", "starting_structure": "a calculated one from the Open Quantum Materials Database"}, "values": {"unscreened_plasma_energy_of_free_electrons_eV": 4.54, "least_unscreened_plasma_energy_over_polarisations_eV": 4.46, "polarisation_of_plasmon_and_onset": "none, as they are those of the mean ε", "lowest_plasmon_eV": 20.13, "interband_onset_eV": null, "reflectance_percent": {"450 nm": 40, "550 nm": 44, "633 nm": 48, "650 nm": 48}, "permittivity_at_633_nm": {"ε1": 1.2, "ε2": 15}, "interband_ε2": {"0.5 eV": 23, "0.75 eV": 26, "1 eV": 25, "1.25 eV": 23, "1.5 eV": 19, "2 eV": 14, "3 eV": 12, "5 eV": 6.4}, "colour_CIELAB": {"L*": 72, "a*": 2, "b*": 4, "C*": 5}, "sunlight_absorbed_by_an_opaque_piece_percent": 48, "daylight_through_a_10_nm_film_percent": 33, "width_of_hyperbolic_range_eV": 0.0, "absorption_of_a_small_sphere_in_water_um2_per_um3": {"400 to 700 nm": 16, "700 to 1350 nm": 6.6}, "mean_interband_ε2_from_800_to_2500_nm": 24}, "ground_state": {"method": "r²SCAN", "program": "dft", "energy_above_hull_meV_per_atom": 0, "magnetic_order": "none"}, "notes_on_the_results": {"notes": ["The free electrons' plasma energy is 4.54 eV (4.6 across c and 4.5 along c). The mean ε₁ first rises through zero at 1.56 eV, but with an ε₂ of 19 that is too damped to count as a plasmon. The lowest zero that is sharp, or has little loss, is the plasmon at 20.13 eV.", "Up to 8 eV, the mean ε₂ of the transitions between bands has local peaks of 26 at 0.8 eV and 10 at 7.0 eV. It is already over 1 at 0.3 eV, the lowest energy that is looked at, so no onset is given. A clear window, in which it stays under 1 just above the plasmon, is looked for only where the plasmon lies under 5 eV.", "The absorption of a small sphere of it in water has no strong, clear peak between 0.5 and 5 eV, but rises to 57 μm² per μm³ by 5 eV. The sphere's plasmon needs ε₁ near −3.5 and a small ε₂.", "From 1.44 eV to 1.67 eV, ε₁ is negative for one polarisation and positive for another. But to count as hyperbolic it has to be larger in size than ε₂ in both, and no such range is 0.05 eV wide. Within that stretch it comes nearest at 1.61 eV, where ε is 0.37 + 19i across c and −0.33 + 18i along c."]}, "run_times": {"this_property": ["r²SCAN single point with independent-particle optics (4 atoms, 1,000 k-points, 49 bands, k·p interpolation between the k-points): 69 s on 4 vCPUs (Intel Xeon)."]}}